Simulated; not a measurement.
{"formula": "EuS", "space_group": "Pm-3m", "property": "magnetic ground state among collinear orders", "method": {"name": "r²SCAN", "program": "dft", "known_error": "On compounds whose moments are Eu's in our tests, it told rightly whether a magnet has a net moment or is an antiferromagnet in 40 of 65, gave a net moment to 25 of the 51 antiferromagnets, and gave moments to all 6 that have no magnetic order. Its competing phases and elements may have used any of our builds. Put on one zero, their energies agreed within 0.13 meV per atom in nine of ten, but about one magnetic run in fifty ended in another state."}, "notes": ["The moments are spins alone, and a site's is that within a sphere whose radius is about 0.4 of its atom's shortest bond.", "The polarisation is averaged over about 0.1 eV.", "r²SCAN can make the volume of a compound of divalent Eu 5% too small.", "r²SCAN can choose the wrong magnetic order in a metal."], "caution": "Some of these results are doubtful; see the notes after them.", "structure": {"cell": {"a": 3.581}, "sites": [["Eu", "1a", 0, 0, 0], ["S", "1b", 0.5, 0.5, 0.5]], "relaxed_in": "r²SCAN", "starting_structure": "a calculated one from the Open Quantum Materials Database"}, "values": {"magnetic_order": "ferromagnetic", "kind_of_order_is_decided_in_this_method": true, "net_moment_μB_per_formula_unit": 7.0, "magnetisation_T": 1.78, "site_moments_μB": {"Eu": 6.88, "S": -0.07}, "spin_polarisation_at_fermi_level_percent": 100, "whole_band_gap_of_the_insulating_spin_eV": 2.22, "list_of_orders": [{"order": "parallel spins", "energy_meV_per_magnetic_atom": 0}, {"order": "spins opposed in 1/6 of the Eu–Eu pairs at 3.58 Å and half at 6.20 Å", "energy_meV_per_magnetic_atom": 15.0}, {"order": "spins opposed in 1/3 of the Eu–Eu pairs at 3.58 Å and all at 6.20 Å", "energy_meV_per_magnetic_atom": 24}, {"order": "spins opposed in 2/3 of the Eu–Eu pairs at 3.58 Å and none at 6.20 Å", "energy_meV_per_magnetic_atom": 36}]}, "measured": ["Measured on EuS (Fm-3m): saturation magnetisation 1.558 T (0 K).", "Measured on EuS (Fm-3m): saturation magnetisation 1.488 T (low temperature, T to 0 K).", "Measured on EuS (Fm-3m): saturation magnetisation 1.488 T (0 K).", "Measured on EuS (NaCl type, Fm-3m): saturation moment per atom 3.44 μB (0 K).", "Measured on EuS (Fm-3m): saturation moment per atom 3.45 μB.", "Measured on EuS (NaCl type, Fm-3m): saturation moment per atom 3.5 μB (low temperature)."], "ground_state": {"method": "r²SCAN", "program": "dft", "energy_above_hull_meV_per_atom": 334}, "notes_on_the_results": {"notes": ["By their coarse meshes of k-points, the list's energies can be several meV off.", "The crystal lies 334 meV per atom above another structure of this formula, a measured one (COD 8104348) in space group Fm-3m.", "The pairs that S bridges at over 140° are Eu–S–Eu at 6.20 Å (180°).", "This is the lowest state found from five collinear starts. The list's distances and energies, per Eu, are from rougher runs with fewer k-points, on the structure relaxed from parallel spins. With the two compared states relaxed and with the full k-points, the best other state of short period (spins opposed in 1/3 of the pairs at 3.58 Å and all at 6.20 Å) lies 24 meV per Eu higher. An order that turns over less often, as with two layers up and two down, or unevenly, as with one spin in four, lies closer to parallel spins, at +15.0 meV per Eu with the full k-points, but isn't counted as the best other state. The list leaves out further states, from +48 up.", "It is a half-metal, with its gap in the minority spin. r²SCAN puts europium's filled 4f states too high, which often closes a gap, and then makes its magnetic order and spin polarisation unreliable. In that functional the crystal's electrons nearly fill whole bands, so the real one may well be a semiconductor."]}}